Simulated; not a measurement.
{"formula": "BaCo2V2O8", "space_group": "R-3", "property": "band gap and magnetic moments under pressure", "method": {"name": "r²SCAN+U (U = 2.3 eV on Co and 1 eV on V), from cells of slightly less and more volume with the shape and atoms relaxed, at 0 K", "program": "dft", "known_error": "In our tests of r²SCAN on nine mostly stiff crystals without moments, the gap's dE/d ln V was on average 1.0 eV from the measured one and its dE/dP 7 meV per GPa, though a soft crystal's error per GPa can be many times that, and those tests say nothing of a magnet's slopes."}, "notes": ["The remaining notes are on the crystal's structure and ground state.", "In our tests on oxides, the gap in r²SCAN with a U missed measured ones by 0.5 eV on average, and was about as often too wide as too narrow.", "r²SCAN+U can choose the wrong magnetic order, or give one to a crystal that really has none."], "caution": "Some of these results are doubtful; see the notes after them.", "structure": {"cell": {"a": 5.077, "c": 22.474}, "sites": [["Ba", "3a", 0, 0, 0], ["Co", "6c", 0, 0, 0.1714], ["V", "6c", 0, 0, 0.4238], ["O", "6c", 0, 0, 0.35], ["O", "18f", 0.014, 0.3323, 0.1135]], "relaxed_in": "r²SCAN+U (U = 2.3 eV on Co and 1 eV on V)", "starting_structure": "a calculated one from the Open Quantum Materials Database"}, "values": {"gap_slope_with_pressure_meV_per_GPa": -9.7, "gap_slope_with_log_volume_eV": 0.63, "least_direct_gap_slope_with_log_volume_eV": 0.56, "log_moment_slope_with_log_volume": 0.04, "hydrostatic_bulk_modulus_GPa": 65.4}, "ground_state": {"method": "r²SCAN+U", "program": "dft", "energy_above_hull_meV_per_atom": 8, "band_gap_eV": 2.65, "magnetic_order": "antiferromagnetic"}, "notes_on_the_results": {"notes": ["With 2% less and more volume (steps of 0.02 in ln V), and the shape and atoms relaxed, in the same magnetic order, the pressure changes by +1.42 and −1.20 GPa, which is a bulk modulus of 65.4 GPa. Each 1% of volume changes a by 0.11% and c by 0.78%.", "The r²SCAN+U gap changes by −13 meV when squeezed and by +12 meV when stretched, so dE/d ln V is 0.63 eV and dE/dP is −9.7 meV per GPa.", "The least direct gap changes by −12 meV when squeezed and by +10 meV when stretched, so its dE/d ln V is 0.56 eV and its dE/dP is −8.5 meV per GPa.", "The integral of the spin density's size, which is 0.44 μB per atom, changes by −0.09% when squeezed and by +0.08% when stretched, so d ln m/d ln V is 0.04.", "A slope of under 1 eV in the volume is within the method's error, so even its sign is unsure.", "The remaining notes are on the crystal's structure and ground state.", "The crystal lies 8 meV per atom above another structure of this formula, a measured one (COD 1560796) in space group I4_1/acd."]}, "run_times": {"this_property": ["r²SCAN+U relaxation in a fixed cell, 5 runs (13 atoms, 256 k-points, spin-polarised): from 25 s (4 steps) to 53 s (2 steps) on 16 vCPUs, summing to 3.1 min.", "r²SCAN+U single point with band energies, 3 runs (13 atoms, 256 k-points, bands at 35 k-points, spin-polarised): 16 to 20 s each on 16 vCPUs (AMD EPYC), summing to 54 s.", "Together these used 64 vCPU-minutes."]}}